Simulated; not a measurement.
{"formula": "AgAuBr4", "space_group": "C2/c", "property": "electric field gradients and quadrupole couplings", "method": {"name": "r²SCAN+rVV10", "program": "dft", "known_error": "These runs use's own PAW data, which differ from the ground state's."}, "notes": ["The gradients are for atoms at rest. Vzz is the tensor's principal value of largest size. A coupling is the size of eQVzz/h, for the isotope's tabulated quadrupole moment Q (Stone, IAEA, INDC(NDS)-0833, 2021). A site's number counts its element's sites in the structure's order.", "Spin–orbit coupling is left out, which can move the gradients at and beside Au. In our tests it moved some heavy elements' by next to nothing, and Bi's in Bi₂Se₃ by over half.", "The remaining notes are on the crystal's structure and ground state.", "r²SCAN+rVV10 puts Cu's and Ag's filled d levels too high, so such a compound's gap is typically 1 to 2 eV too narrow, and can close."], "values": {"sites": {"Ag": {"Vzz_1e21_V_per_m2": -4.26, "asymmetry": 0.17}, "Au": {"Vzz_1e21_V_per_m2": 1.63, "asymmetry": 0.5, "Vzz_axis": "at 85° to its shortest bond (to Br)", "isotope": "197Au", "quadrupole_coupling_size_MHz": 21.5, "highest_NQR_line_MHz": 11.2}, "Br1": {"Vzz_1e21_V_per_m2": 51.9, "asymmetry": 0.32, "isotope": "79Br", "quadrupole_coupling_size_MHz": 387, "highest_NQR_line_MHz": 197}, "Br2": {"Vzz_1e21_V_per_m2": 54.0, "asymmetry": 0.28, "isotope": "79Br", "quadrupole_coupling_size_MHz": 403, "highest_NQR_line_MHz": 204}}}, "structure": {"cell": {"a": 15.937, "b": 4.142, "c": 12.123, "beta": 123.81}, "sites": [["Ag", "4e", 0, 0.2249, 0.25], ["Au", "4c", 0.25, 0.25, 0], ["Br", "8f", 0.0824, 0.2007, 0.9644], ["Br", "8f", 0.177, 0.431, 0.2952]], "relaxed_in": "r²SCAN+rVV10", "starting_structure": "a calculated one from the Open Quantum Materials Database"}, "ground_state": {"method": "r²SCAN+rVV10", "program": "dft", "energy_above_hull_meV_per_atom": 0, "magnetic_order": "none"}, "notes_on_the_results": {"notes": ["By Löwdin's projections in the DFT code, Au's d orbitals hold 9.38 electrons, and dxy + dx²−y² − (dxz + dyz)/2 − dz² is +0.19, with z along the axis of Vzz. These counts move charge from anions to cations, so they compare only between sites with like neighbours, and to about 0.03 electron. A positive imbalance makes Vzz more positive, but uneven p orbitals, which aren't counted, often outweigh it.", "The gradient at Au is less sure than the known error says. Those of linear gold(I) were 11 to 38% too small, and those of square-planar gold(III) up to 1.9 mm/s off, most of all where the measured one is near zero."]}, "run_times": {"this_property": ["r²SCAN+rVV10 single point with electric field gradients (12 atoms, 120 k-points): 38 s on 4 vCPUs (Intel Xeon).", "r²SCAN+rVV10 single point (12 atoms, 120 k-points): 13 s on 16 vCPUs (Intel Xeon).", "Together these used 6.0 vCPU-minutes."]}}